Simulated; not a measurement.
{"formula": "Sr6Bi2SbP", "space_group": "P2_1/c", "property": "effective masses", "method": {"name": "r²SCAN+rVV10 without spin–orbit coupling or phonons, as the bare bands' conductivity masses, averaged over each edge's carriers at 300 K", "program": "The DFT code and BoltzTraP2 26.3.1", "known_error": "Without spin–orbit coupling, masses in compounds of Tl, Pb, Bi, Po or At can be far off, and in our tests on two lead chalcogenides were about four times the measured ones or more."}, "notes": ["A carrier's mass is the harmonic mean over directions.", "The distance to the next band is the least at one k-point, among the states within 0.1 eV of the edge.", "Spin–orbit coupling on its heavy atoms can change the masses markedly.", "The remaining notes are on the crystal's structure and ground state.", "Without spin–orbit coupling, the gap in r²SCAN+rVV10 of a compound of Pb, Bi or Po can be far wider than the real one, as it is in PbTe and Bi₂Te₃.", "With spin–orbit coupling a gap in r²SCAN+rVV10 is usually too narrow, so it needn't be nearer the real one than the gap without."], "values": {"electron_mass_mₑ": 0.17, "electron_masses_by_direction_mₑ": {"at 14° from the normal to the bc plane": 0.18, "across that direction": 0.16}, "electron_density_of_states_mass_mₑ": 0.16, "effective_density_of_conduction_states_at_300_K_per_cm3": 1.6e+18, "conduction_bottom_at": "Γ", "distance_to_the_next_conduction_band_eV": 0.41, "hole_mass_mₑ": 1.7, "hole_masses_by_direction_mₑ": {"at 13° from c": 0.89, "along b": 2.3, "at 13° from the normal to the bc plane": 4.3}, "hole_density_of_states_mass_mₑ": 1.7, "effective_density_of_valence_states_at_300_K_per_cm3": 5.5e+19, "valence_top_at": "Γ", "distance_to_the_next_valence_band_eV": 0.0}, "structure": {"cell": {"a": 8.026, "b": 8.592, "c": 13.94, "beta": 124.91}, "sites": [["Sr", "4e", 0.1341, 0.182, 0.438], ["Sr", "4e", 0.2558, 0.7004, 0.4325], ["Sr", "4e", 0.3921, 0.0618, 0.2594], ["Bi", "4e", 0.2242, 0.0768, 0.7485], ["Sb", "2a", 0, 0, 0], ["P", "2d", 0.5, 0, 0.5]], "relaxed_in": "r²SCAN+rVV10", "starting_structure": "a calculated one from the Alexandria database"}, "ground_state": {"method": "r²SCAN+rVV10", "program": "dft", "energy_above_hull_meV_per_atom": 45, "magnetic_order": "none"}, "run_times": {"this_property": ["r²SCAN+rVV10 single point with band energies, 6 runs (20 atoms, 36 k-points): from 14 s (bands at 25 k-points) to 61 s (bands at 320 k-points) on 16 vCPUs (AMD EPYC), summing to 4.6 min.", "BoltzTraP2, band interpolation and Boltzmann transport (20 atoms, 10 bands, 571 irreducible k-points): 8 s on 4 vCPUs (AMD EPYC).", "Together these used 74 vCPU-minutes."]}}